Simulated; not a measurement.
{"formula": "CaFeGe", "space_group": "P4/nmm", "property": "relaxed structure and formation energy", "method": {"name": "r²SCAN", "program": "dft", "known_error": "On magnetic metals in our tests, it missed measured formation enthalpies by 0.08 eV per atom and volumes by 2% on average. Its competing phases and elements may have used any of our builds. Put on one zero, their energies agreed within 0.13 meV per atom in nine of ten, but about one magnetic run in fifty ended in another state."}, "notes": ["A learned potential took the relaxation's first steps, and DFT finished it. No distortion of lower symmetry was looked for, except any that an order of spins or orbitals brings, so the crystal may be unstable against one.", "The hull is built from a list of measured and predicted phases of these elements, in the same method. Most of those were relaxed by a learned potential and then loosely by DFT, which in a few left the potential's cell as it was.", "In our tests the cohesive energies of 22 transition metals missed by 0.4 eV per atom on average, and a compound carries its elements' errors in proportion.", "The formation energy is relative to fcc Ca, ferromagnetic bcc Fe and diamond Ge.", "Our list of phases has no other structure of this formula, so none was compared.", "r²SCAN puts the magnetic metals Cr, Fe and Co too low in energy beside many of their compounds, so one that has been made can seem unstable, most of all where that element is among its competing phases. In our tests, the formation energies of CoSb, Co₂P, Zr₂Co, HfCo₂, FeGe, FeSi and Cr₃Si lay about 0.1 to 0.2 eV per atom above measured ones, but those of Pt's alloys with Cr or Fe (CrPt₃, FePt, FePt₃ and Fe₃Pt) lay about as far below.", "r²SCAN can give a metal moments that are too large, or that the real one lacks, and can choose the wrong order."], "caution": "Some of these results are doubtful; see the notes after them.", "values": {"formation_energy_eV_per_atom": -0.405, "energy_above_hull_meV_per_atom": 99, "cohesive_energy_eV_per_atom": 3.95, "band_gap_eV": 0.0, "states_at_fermi_level_per_eV_per_atom": 0.017, "unenhanced_sommerfeld_coefficient_mJ_per_K2_per_mol_of_atoms": 0.04, "density_g_per_cm3": 4.65, "volume_Å3_per_atom": 20.07, "magnetic_order": "antiferromagnetic", "kind_of_order_is_decided_in_this_method": true, "net_moment_μB_per_formula_unit": 0.0, "dimensions_of_bonding": 3, "is_polar": false, "nearest_neighbours_Å": {"Fe–Ge": 2.52, "Ca–Ge": 3.07}, "neighbours": {"Ca": "5 Ge (4 at 3.07 and 1 at 3.24 Å), 4 Fe at 3.08 Å and 4 Ca at 3.80 Å [1 more Ge at 3.70 Å]", "Fe": "4 Ge at 2.52 Å, 4 Fe at 2.95 Å and 4 Ca at 3.08 Å", "Ge": "4 Fe at 2.52 Å and 5 Ca (4 at 3.07 and 1 at 3.24 Å) [1 more Ca at 3.70 Å]"}, "lowest_mixture_of_other_formulas": [{"formula": "CaGe", "space_group": "Cmcm", "share_of_atoms": 0.667, "formation_energy_eV_per_atom": -0.757, "structure_is_from": "the Materials Project"}, {"formula": "Fe", "share_of_atoms": 0.333}], "energy_above_that_mixture_meV_per_atom": 99}, "structure": {"origin_choice": 2, "cell": {"a": 4.167, "c": 6.937}, "sites": [["Ca", "2c", 0.25, 0.25, 0.3274], ["Fe", "2a", 0.75, 0.25, 0], ["Ge", "2c", 0.25, 0.25, 0.7945]], "relaxed_in": "r²SCAN", "before_relaxation": {"source": "a calculated one from the Alexandria database", "space_group": "P4/nmm", "origin_choice": 2, "cell": {"a": 4.148, "c": 6.738}, "sites": [["Ca", "2c", 0.25, 0.25, 0.3153], ["Fe", "2a", 0.75, 0.25, 0], ["Ge", "2c", 0.25, 0.25, 0.8227]]}}, "notes_on_the_results": {"notes": ["The states at the Fermi level are averaged over about 0.1 eV. The mesh of k-points doesn't resolve so few, so they and the Sommerfeld coefficient are only rough.", "In its magnetic order, a distortion strains the crystal by up to 1.4%, which is averaged out in the structure that is given.", "Any gap is under 0.05 eV, as the valence and conduction bands touch or nearly do. They are at most 0.02 eV apart."]}, "run_times": {"relaxation_and_ground_state": ["The learned potential PET-OMat, first guess at the structure, which DFT may not use (6 atoms): 11 s on 4 vCPUs (Intel Xeon).", "r²SCAN single point, 21 runs: from 7 s (6 atoms, 72 k-points, spin-polarised) to 21 s (12 atoms, 196 k-points, spin-polarised, light settings) on 4 vCPUs (AMD EPYC), summing to 4.7 min.", "r²SCAN single point, 10 runs (spin-polarised): from 8 s (12 atoms, 144 k-points, light settings) to 83 s (24 atoms, 200 k-points) on 16 vCPUs, summing to 3.2 min.", "r²SCAN relaxation, 10 runs (spin-polarised): from 7 s (6 atoms, 300 k-points, 4 steps) to 37 s (12 atoms, 160 k-points, 9 steps) on 16 vCPUs, summing to 3.0 min.", "r²SCAN single point, 2 runs (12 atoms, spin-polarised): 32 s (36 k-points) and 49 s (147 k-points, light settings) on 4 vCPUs (AMD EPYC).", "r²SCAN single point with band energies, 3 runs (12 atoms, 400 k-points, spin-polarised): from 17 s (bands at 11 k-points) to 37 s (bands at 170 k-points) on 16 vCPUs, summing to 72 s.", "Together these used 2.4 vCPU-hours."]}}